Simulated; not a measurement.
{"series": "Core levels after adsorption of B2H6 on metals with adsorbed O", "what_changes": "the metal, with its usual cover of O", "about": "These values are gathered from the members' own records, and the series may have further members that aren't given here. A pair of members is compared in the methods that have both. The methods disagree on it if two put it in opposite orders, each by more than any stated margin, and it's otherwise too close to tell if one is within that margin. Signs are counted likewise. A percentage is null where the mean size is within the margin. Agreement between methods doesn't show that they're right.", "quantities": [{"quantity": "B 1s binding energy from the Fermi level, in eV", "methods_and_checks": ["Plane-wave PAW DFT in VASP 6.6.1, as the difference of total energies with and without a core hole, corrected on a surface for the hole's periodic images. Each functional takes the same structure, which r²SCAN+rVV10 in our DFT code relaxed, mostly from a learned potential's proposal. Each element's binding energies are tied to one measured line, so the functionals' agreement on their size shows little, and it's their changes between members that test them. The runs have a frozen core, and on our test molecules r²SCAN's 2p shifts of Al, Si, P and S were on average 6 to 7% larger than all-electron PySCF's, by up to 0.6 eV, and some metals' were off by as large a share or more. A small shift whose initial- and final-state parts nearly cancel can be off by a larger one. A member with unlike atoms of an element gives the sort that its note names. Unless the quantity names an element, that atom can be of another element from one member to the next, as the one that binds comes first. Outside metals each face has its own zero, its vacuum level, so a change of binding energy between faces includes that of their potentials, and spectra wouldn't show it as it stands. Members can differ in their site and coverage, and their own records have the known errors."], "members": [{"member": "Mo(110), with half a layer of O in threefold hollows (2×1)", "note": "1s of B in B2H6, bonded to 4 H and B; the mean of 1 at 189.88 and 1 at 190.03 in r²SCAN; its sort is unchecked against measurements", "r²SCAN": 189.96, "RPBE": 190.2, "PBEsol": 189.99}, {"member": "Ru(0001), with a quarter layer of O in hcp hollows (2×2)", "note": "1s of B in B2H6, bonded to 4 H and B, and to Ru of the surface; its sort is unchecked against measurements", "r²SCAN": 189.78, "RPBE": 190.07, "PBEsol": 189.9}], "agreement": {"margin": 0.1, "all methods": {"on_each_member's_sign": {"agree": 2, "disagree": 0}, "on_each_pair's_order": {"agree": 0, "disagree": 0, "too_close_to_tell": 1}}, "RPBE against r²SCAN": {"on_each_member's_sign": {"agree": 2, "disagree": 0}, "on_each_pair's_order": {"agree": 1, "disagree": 0}, "mean_difference": 0.265, "mean_absolute_difference_as_percent_of_the_mean_size": 0.1, "mean_absolute_difference_in_changes_between_members_as_percent_of_their_mean_size": 27.8}, "PBEsol against r²SCAN": {"on_each_member's_sign": {"agree": 2, "disagree": 0}, "on_each_pair's_order": {"agree": 0, "disagree": 0, "too_close_to_tell": 1}, "mean_difference": 0.075, "mean_absolute_difference_as_percent_of_the_mean_size": 0.0, "mean_absolute_difference_in_changes_between_members_as_percent_of_their_mean_size": 50.0}}}, {"quantity": "shift from free B2H6's B bonded to 4 H and B, in eV", "methods_and_checks": ["Plane-wave PAW DFT in VASP 6.6.1, as the difference of total energies with and without a core hole, corrected on a surface for the hole's periodic images. Each functional takes the same structure, which r²SCAN+rVV10 in our DFT code relaxed, mostly from a learned potential's proposal. Each element's binding energies are tied to one measured line, so the functionals' agreement on their size shows little, and it's their changes between members that test them. The runs have a frozen core, and on our test molecules r²SCAN's 2p shifts of Al, Si, P and S were on average 6 to 7% larger than all-electron PySCF's, by up to 0.6 eV, and some metals' were off by as large a share or more. A small shift whose initial- and final-state parts nearly cancel can be off by a larger one. A member with unlike atoms of an element gives the sort that its note names. Unless the quantity names an element, that atom can be of another element from one member to the next, as the one that binds comes first. Outside metals each face has its own zero, its vacuum level, so a change of binding energy between faces includes that of their potentials, and spectra wouldn't show it as it stands. Members can differ in their site and coverage, and their own records have the known errors."], "members": [{"member": "Mo(110), with half a layer of O in threefold hollows (2×1)", "note": "1s of B in B2H6, bonded to 4 H and B; the mean of 1 at -1.82 and 1 at -1.67 in r²SCAN; counted from free B2H6's B bonded to 4 H and B; its sort is unchecked against measurements", "r²SCAN": -1.75, "RPBE": -2.0, "PBEsol": -1.86}, {"member": "Ru(0001), with a quarter layer of O in hcp hollows (2×2)", "note": "1s of B in B2H6, bonded to 4 H and B, and to Ru of the surface; counted from free B2H6's B bonded to 4 H and B; its sort is unchecked against measurements", "r²SCAN": -1.81, "RPBE": -2.01, "PBEsol": -1.81}], "agreement": {"margin": 0.1, "all methods": {"on_each_member's_sign": {"agree": 2, "disagree": 0}, "on_each_pair's_order": {"agree": 0, "disagree": 0, "too_close_to_tell": 1}}, "RPBE against r²SCAN": {"on_each_member's_sign": {"agree": 2, "disagree": 0}, "on_each_pair's_order": {"agree": 0, "disagree": 0, "too_close_to_tell": 1}, "mean_difference": -0.225, "mean_absolute_difference_as_percent_of_the_mean_size": 12.6, "mean_absolute_difference_in_changes_between_members_as_percent_of_their_mean_size": null}, "PBEsol against r²SCAN": {"on_each_member's_sign": {"agree": 2, "disagree": 0}, "on_each_pair's_order": {"agree": 0, "disagree": 0, "too_close_to_tell": 1}, "mean_difference": -0.055, "mean_absolute_difference_as_percent_of_the_mean_size": 3.1, "mean_absolute_difference_in_changes_between_members_as_percent_of_their_mean_size": null}}}, {"quantity": "shift from the substrate's own line, of a surface atom that the species has changed, in eV", "methods_and_checks": ["Plane-wave PAW DFT in VASP 6.6.1, as the difference of total energies with and without a core hole, corrected on a surface for the hole's periodic images. Each functional takes the same structure, which r²SCAN+rVV10 in our DFT code relaxed, mostly from a learned potential's proposal. Each element's binding energies are tied to one measured line, so the functionals' agreement on their size shows little, and it's their changes between members that test them. The runs have a frozen core, and on our test molecules r²SCAN's 2p shifts of Al, Si, P and S were on average 6 to 7% larger than all-electron PySCF's, by up to 0.6 eV, and some metals' were off by as large a share or more. A small shift whose initial- and final-state parts nearly cancel can be off by a larger one. A member with unlike atoms of an element gives the sort that its note names. Unless the quantity names an element, that atom can be of another element from one member to the next, as the one that binds comes first. Outside metals each face has its own zero, its vacuum level, so a change of binding energy between faces includes that of their potentials, and spectra wouldn't show it as it stands. Members can differ in their site and coverage, and their own records have the known errors."], "members": [{"member": "Mo(110), with half a layer of O in threefold hollows (2×1)", "note": "3d5/2 of surface Mo bonded to O, H and 10 Mo; its sort is unchecked against measurements", "r²SCAN": 0.15, "RPBE": 0.11, "PBEsol": 0.11}, {"member": "Ru(0001), with a quarter layer of O in hcp hollows (2×2)", "note": "3d5/2 of surface Ru bonded to H and 9 Ru, and to B of the species; its sort is unchecked against measurements", "r²SCAN": -0.37, "RPBE": -0.34, "PBEsol": -0.32}], "agreement": {"margin": 0.1, "all methods": {"on_each_member's_sign": {"agree": 2, "disagree": 0}, "on_each_pair's_order": {"agree": 1, "disagree": 0}}, "RPBE against r²SCAN": {"on_each_member's_sign": {"agree": 2, "disagree": 0}, "on_each_pair's_order": {"agree": 1, "disagree": 0}, "mean_difference": -0.005, "mean_absolute_difference_as_percent_of_the_mean_size": 13.5, "mean_absolute_difference_in_changes_between_members_as_percent_of_their_mean_size": 13.5}, "PBEsol against r²SCAN": {"on_each_member's_sign": {"agree": 2, "disagree": 0}, "on_each_pair's_order": {"agree": 1, "disagree": 0}, "mean_difference": 0.005, "mean_absolute_difference_as_percent_of_the_mean_size": 17.3, "mean_absolute_difference_in_changes_between_members_as_percent_of_their_mean_size": 17.3}}}]}